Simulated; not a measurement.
{"formula": "SrCaGa2Sn2", "space_group": "P6_3/mmc", "property": "plasma frequency and Fermi velocity", "method": {"name": "r²SCAN", "program": "The DFT code and BoltzTraP2 26.3.1", "known_error": "In our tests on 28 metals, its plasma frequencies missed the measured ones by 13% in the median and were mostly too high, most of all in the magnets Fe and FeSn, at 1.7 and 2.6 times the measured."}, "notes": ["BoltzTraP2 interpolated the bands from 2400 irreducible k-points. The sums over the Fermi surface are at 300 K, without spin–orbit coupling. The plasma frequency is Drude's, unscreened. All electrons are taken to have one mean free path λ, which isn't calculated. Correlations that make electrons heavier are left out."], "caution": "Some of these results are doubtful; see the notes after them.", "structure": {"cell": {"a": 4.511, "c": 18.323}, "sites": [["Sr", "2a", 0, 0, 0], ["Ca", "2b", 0, 0, 0.25], ["Ga", "4f", "1/3", "2/3", 0.1703], ["Sn", "4f", "1/3", "2/3", 0.6207]], "relaxed_in": "r²SCAN", "starting_structure": "a calculated one from the Open Quantum Materials Database"}, "values": {"plasma_frequency_eV": 1.47, "rms_fermi_velocity_1e5_m_per_s": 4.8, "resistivity_times_mean_free_path_1e-16_ohm_m2": 117, "lowest_plasma_frequency_eV": 1.41, "highest_plasma_frequency_eV": 1.58, "resistivity_times_mean_free_path_along_best_axis_1e-16_ohm_m2": 111, "resistivity_times_mean_free_path_along_worst_axis_1e-16_ohm_m2": 120}, "ground_state": {"method": "r²SCAN", "program": "dft", "energy_above_hull_meV_per_atom": 0, "magnetic_order": "none"}, "notes_on_the_results": {"notes": ["The plasma frequency is 1.41 eV in the ab plane and 1.58 along c, with a root mean square of 1.47. On their own k-mesh, these sums have 0.097 states per eV and atom at the Fermi level.", "The resistivity times λ is 120 × 10⁻¹⁶ Ω m² in the ab plane and 111 along c, with a harmonic mean of 117.", "In this method it has few carriers, whose number rests on a slight overlap of the bands, so these figures are only rough."]}, "run_times": {"this_property": ["r²SCAN single point with band energies (12 atoms, 243 k-points, bands at 28 k-points): 21 s on 4 vCPUs (AMD EPYC).", "r²SCAN single point with band energies, 11 runs (12 atoms, 243 k-points): from 10 s (bands at 81 k-points) to 62 s (bands at 1,200 k-points) on 16 vCPUs (AMD EPYC), summing to 5.2 min.", "BoltzTraP2, band interpolation and Boltzmann transport, 6 runs (12 atoms): from 3 s (6 bands, 28 irreducible k-points) to 77 s (10 bands, 2,400 irreducible k-points) on 4 vCPUs (AMD EPYC), summing to 1.8 min.", "Together these used 92 vCPU-minutes."]}}